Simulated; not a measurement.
{"formula": "Ba2MnInTe5", "space_group": "Cmc2_1", "property": "magnetic ground state among collinear orders", "method": {"name": "r²SCAN+rVV10", "program": "dft", "known_error": "On metals of V to Ni other than oxides and halides in our tests, it told rightly whether a magnet has a net moment or is an antiferromagnet in 82 of 96, made strong magnets' net moments 14% too large on average, and gave moments to 13 of 22 that have no magnetic order. Its competing phases and elements may have used any of our builds. Put on one zero, their energies agreed within 0.13 meV per atom in nine of ten, but about one magnetic run in fifty ended in another state."}, "notes": ["The moments are spins alone, and a site's is that within a sphere whose radius is about 0.4 of its atom's shortest bond.", "A label such as Te2 counts that element's sites, in the structure's order.", "The values with spin–orbit coupling rest on a further run, with no atom moved and the spins started along c. All the others leave it out.", "The polarisation is averaged over about 0.1 eV.", "Moments that are too large can reverse the polarisation's sign, as they do in iron.", "In our tests, without rVV10, r²SCAN made most magnetic metals' net moments too large, a few by over half. A weak moment can be several times too large, and even a large one may not be real."], "caution": "Some of these results are doubtful; see the notes after them.", "values": {"magnetic_order": "ferromagnetic", "kind_of_order_is_decided_in_this_method": true, "net_moment_μB_per_formula_unit": 4.0, "magnetisation_T": 0.15, "site_moments_μB": {"Mn": 4.23, "Te2": -0.18, "Te3": -0.16}, "spin_polarisation_at_fermi_level_percent": 93, "with_spin_orbit": {"sizes_of_spin_moments_μB": {"Mn": 4.23, "Te": {"from": 0.0, "to": 0.16}}, "net_spin_moment_μB_per_formula_unit": 4.09}, "without_it_on_the_same_k_points": {"sizes_of_spin_moments_μB": {"Mn": 4.22, "Te": {"from": 0.0, "to": 0.18}}, "net_spin_moment_μB_per_formula_unit": 4.01}, "list_of_orders": [{"order": "parallel spins", "energy_meV_per_magnetic_atom": 0}, {"order": "spins opposed in none of the Mn–Mn pairs at 4.43 Å, none at 7.22 Å and all at 10.68 Å", "energy_meV_per_magnetic_atom": 4.3}, {"order": "spins opposed in none of the Mn–Mn pairs at 4.43 Å, half at 7.22 Å and none at 10.68 Å", "energy_meV_per_magnetic_atom": 13.8}, {"order": "spins opposed in none of the Mn–Mn pairs at 4.43 Å, half at 7.22 Å and all at 10.68 Å", "energy_meV_per_magnetic_atom": 15.4}, {"order": "spins opposed in all of the Mn–Mn pairs at 4.43 Å, half at 7.22 Å and half at 10.68 Å", "energy_meV_per_magnetic_atom": 37}]}, "structure": {"cell": {"a": 4.431, "b": 20.87, "c": 13.639}, "sites": [["Ba", "4a", 0, 0.1169, 0], ["Ba", "4a", 0, 0.1241, 0.3787], ["Mn", "4a", 0, 0.2294, 0.6587], ["In", "4a", 0, 0.4341, 0.2315], ["Te", "4a", 0, 0.043, 0.6144], ["Te", "4a", 0, 0.2833, 0.0286], ["Te", "4a", 0, 0.3006, 0.2881], ["Te", "4a", 0, 0.3584, 0.6867], ["Te", "4a", 0, 0.4957, 0.4085]], "relaxed_in": "r²SCAN+rVV10", "starting_structure": "a calculated one from the Alexandria database"}, "ground_state": {"method": "r²SCAN+rVV10", "program": "dft", "energy_above_hull_meV_per_atom": 71}, "notes_on_the_results": {"notes": ["By their coarse meshes of k-points, the list's energies can be several meV off.", "This is the lowest state found from seven collinear starts. The list's distances and energies, per Mn, are from rougher runs with fewer k-points, on the structure relaxed from parallel spins. With the full k-points, and relaxed only where that promised a gain, the best other state lies 4.4 meV per Mn higher. The list leaves out further states, from +26 up.", "The minority spin has a gap of 1.32 eV, with the Fermi level within 0.05 eV of its lower edge."]}}